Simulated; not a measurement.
{"formula": "SeO2", "space_group": "Pmc2_1", "property": "surface energy and band edges", "of": {"face": "(1 0 1)", "terminations": ["O, with Se at 0.10 Å, half a plane of O at 0.89 Å and O at 1.70 Å beneath it as cut", "Se, with O at 0.12 Å, Se at 0.28 Å, half a plane of O at 0.38 Å, O at 0.77 Å and Se at 1.49 Å beneath it as cut"]}, "method": {"name": "r²SCAN+rVV10 on a slab", "program": "dft"}, "notes": ["The cut isn't flat, but goes round some atoms.", "The cut breaks 5.8 Se–O (1.80 to 1.81 Å) bonds per nm², for the two new faces together.", "The slab's two sides differ, so its energy and stress are their means, and any pair of numbers is in the order of the terminations.", "The slab is bare and stoichiometric. A learned potential (PET-OMat) chose its cut and starting positions, from which r²SCAN+rVV10 relaxed it, with its middle held.", "The remaining notes are on the crystal's structure and ground state.", "A crystal with this formula and space group has been made, but this one began from another, predicted structure, and needn't have the same arrangement of atoms.", "The gap in r²SCAN+rVV10 is typically 20 to 30% too narrow, by our tests."], "caution": "Some of these results are doubtful; see the notes after them.", "values": {"mean_surface_energy_J_per_m2": null, "ionisation_energy_eV": null, "electron_affinity_eV": null}, "structure": {"cell": {"a": 5.081, "b": 4.496, "c": 14.603}, "sites": [["Se", "2a", 0, -0.0423, 0], ["Se", "2a", 0, 0.5254, 0.2521], ["Se", "2b", 0.5, 0.0875, 0.8103], ["Se", "2b", 0.5, 0.335, 0.0629], ["O", "2a", 0, 0.1737, 0.2781], ["O", "2a", 0, 0.3976, 0.52], ["O", "2b", 0.5, -0.0574, 0.9124], ["O", "2b", 0.5, 0.5252, 0.6658], ["O", "4c", 0.249, 0.0593, 0.0831], ["O", "4c", 0.2502, 0.6367, 0.3327]], "relaxed_in": "r²SCAN+rVV10", "starting_structure": "a calculated one from the Alexandria database", "slab": {"atoms": 72, "thickness_A": 14.4, "surface_cell": {"a": 4.5, "b": 15.46, "gamma": 90.0}}}, "ground_state": {"method": "r²SCAN+rVV10", "program": "dft", "energy_above_hull_meV_per_atom": 0, "magnetic_order": "none"}, "notes_on_the_results": {"notes": ["More than 3.5 Å below the face, neighbouring atoms move 0.6 Å against each other as the slab relaxes, so it may no longer be a piece of this crystal. So its figures are unreliable, and none is given as a value.", "The remaining notes are on the crystal's structure and ground state.", "The crystal's relaxation moved far from the starting structure."], "on_the_method": {"known_error": "None applies, since it gives no value."}}, "run_times": {"this_property": ["The learned potential PET-OMat, first guess at the structure, which DFT may not use (24 atoms): 15 s on 4 vCPUs (AMD EPYC).", "The learned potential PET-OMat, screening and relaxations of candidate slabs, 4 runs (at most 128 atoms): from 3.0 min (1 face) to 17 min (13 faces) on 16 vCPUs (AMD EPYC), summing to 28 min.", "r²SCAN+rVV10 single point, 22 runs: from 19 s (24 atoms, 112 k-points) to 12 min (120 atoms, 52 k-points, cell with vacuum) on 16 vCPUs, summing to 41 min.", "r²SCAN+rVV10 single point, 4 runs (24 atoms): from 41 s (48 k-points) to 48 s (60 k-points) on 4 vCPUs (Intel Xeon), summing to 3.0 min.", "r²SCAN+rVV10 relaxation in a fixed cell, 6 runs (8 k-points, cell with vacuum): from 44 s (72 atoms, 7 steps) to 4.5 min (120 atoms, 9 steps) on 16 vCPUs, summing to 16 min.", "r²SCAN+rVV10 single point with band energies, 2 runs (120 atoms, 8 k-points, cell with vacuum): 2.4 min (bands at 22 k-points) and 12 min (bands at 18 k-points) on 16 vCPUs.", "r²SCAN+rVV10 single point with band energies, 2 runs (24 atoms, bands at 1 k-point): 22 s (18 k-points) and 30 s (30 k-points) on 4 vCPUs (Intel Xeon).", "HSE06 single point with band energies (24 atoms, 18 k-points, bands at 6 k-points): 20 s on 16 vCPUs (AMD EPYC).", "HSE06 single point, 2 runs (72 atoms, 3 k-points, cell with vacuum): 69 to 81 s each on 16 vCPUs (AMD EPYC).", "Together these used 27 vCPU-hours.", "These runs were for 7 cuts of its faces together."]}}